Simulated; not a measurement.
{"material": "amorphous Nb₄₀Hf₃₀La₂₀Ti₁₀ oxide", "nominal_atomic_percent": {"Hf": 9.68, "La": 6.45, "Nb": 12.9, "O": 67.74, "Ti": 3.23}, "how_its_cells_were_made": "The learned potential PET-MAD-S 1.6 cooled 6 melts of about 101 atoms (starting temperature 4000 to 4500 K) at 88 to 98 K/ps, with its pressure corrected to DFT's, to 45% of their starting temperature, and then to 300 K in a few ps. VASP, in r²SCAN+rVV10 without spin, then relaxed each glass's atoms and volume at 0 K. Springs kept the hot anions from pairing. So fast a quench leaves more disorder than a real glass has, and the composition may really crystallise or unmix.", "cell": "Number 1 of 6. One cell's values scatter about the glass's.", "atoms_in_the_cell": {"Hf": 10, "La": 7, "Nb": 13, "O": 69, "Ti": 3}, "structure": {"method": "A learned potential's quench, last relaxed in r²SCAN+rVV10 by our DFT code.", "cubic_cell_side_angstrom": 11.091, "positions_angstrom": {"Hf": [[6.88, 9.47, 0.11], [6.1, 5.08, 5.51], [9.38, 6.93, 10.83], [4.22, 5.32, 2.41], [4.91, 0.76, 9.16], [2.23, 6.21, 11.01], [6.08, 8.05, 3.49], [3.05, 9.41, 5.37], [0.58, 9.81, 8.64], [2.2, 0.97, 7.12]], "La": [[0.06, 4.78, 2.58], [3.64, 9.87, 1.05], [3.7, 3.99, 8.59], [0.61, 0.15, 3.37], [7.35, 3.29, 9.78], [9.14, 11.01, 6.22], [1.36, 1.84, 11.04]], "Nb": [[10.89, 4.31, 9.75], [6.34, 0.21, 3.91], [9.45, 5.22, 7.01], [1.18, 6.68, 6.66], [8.82, 2.79, 4.52], [5.54, 6.63, 10.15], [3.77, 1.87, 3.12], [9.63, 8.3, 3.05], [7.73, 4.97, 2.29], [5.87, 8.52, 6.81], [3.5, 8.56, 8.66], [2.56, 4.17, 5.3], [10.03, 10.39, 0.48]], "O": [[4.86, 8.48, 10.22], [3.82, 7.17, 3.3], [9.18, 6.09, 1.71], [10.98, 9.48, 1.89], [5.01, 9.83, 8.04], [5.46, 3.67, 6.75], [7.63, 1.44, 3.5], [2.24, 5.52, 1.93], [7.17, 7.14, 10.89], [3.43, 6.66, 9.33], [5.44, 10.89, 10.84], [8.11, 7.41, 3.69], [10.11, 9.33, 7.47], [7.67, 5.55, 6.62], [9.11, 3.63, 2.73], [2.83, 1.2, 9.12], [2.5, 0.89, 1.95], [4.28, 3.27, 2.07], [2.42, 9.5, 9.87], [5.0, 1.82, 4.6], [9.02, 6.74, 8.72], [10.11, 8.78, 10.0], [2.4, 0.24, 5.17], [0.19, 3.71, 0.58], [8.8, 8.64, 1.17], [0.25, 6.35, 10.81], [7.57, 9.35, 9.33], [2.2, 2.8, 3.9], [0.17, 11.01, 10.21], [0.05, 2.59, 9.31], [1.18, 5.23, 4.79], [9.96, 9.62, 4.31], [1.71, 7.88, 5.24], [10.16, 1.49, 4.67], [0.11, 7.19, 3.09], [5.03, 9.43, 4.81], [5.65, 8.75, 1.65], [6.95, 4.12, 0.96], [4.22, 4.71, 4.45], [3.83, 8.04, 6.77], [2.77, 5.48, 6.77], [7.26, 9.78, 3.42], [2.25, 2.95, 6.72], [4.36, 1.18, 7.13], [7.72, 8.88, 6.67], [5.85, 5.03, 9.28], [2.42, 9.41, 3.31], [0.32, 0.39, 7.45], [6.68, 1.38, 8.25], [5.93, 7.32, 8.18], [8.25, 10.98, 0.31], [10.45, 6.77, 6.23], [4.89, 0.29, 2.6], [6.67, 0.14, 5.8], [9.19, 4.88, 10.5], [1.4, 7.85, 8.11], [10.65, 0.86, 1.39], [9.2, 3.88, 8.26], [0.27, 5.26, 8.01], [7.87, 2.34, 6.04], [9.8, 4.22, 5.39], [2.25, 7.94, 1.12], [2.43, 9.98, 7.39], [6.11, 6.07, 2.71], [4.39, 5.91, 0.46], [5.06, 2.57, 9.9], [2.02, 4.41, 10.11], [7.2, 4.22, 4.13], [5.86, 7.09, 5.38]], "Ti": [[2.05, 7.66, 2.92], [8.72, 8.46, 8.3], [5.98, 1.8, 6.57]]}}, "density": {"method": "The volume that VASP's r²SCAN+rVV10 gave after the learned potential's quench.", "known_error": "It was 4% from the measured density (root mean square) in 45 oxide glasses and dense films.", "g_per_cm3": 6.34}, "thermal_conductivity": {"method": "Calculated by the harmonic theory of Allen and Feldman, in r²SCAN+rVV10 without spin, by our plane-wave PAW DFT code. That relaxed the cell's atoms again at its volume, to 0.003 eV/Å, and found its force constants by perturbation theory, at 500 eV and Γ. They were interpolated to 4×4×4 wavevectors, with the long-ranged forces of the Born charges. A mode's diffusivity sums its couplings to the others by the heat flux, and we gave that sum's delta function a Gaussian's standard deviation of 1.1 meV, which is four spacings of the lower half of the modes. The modes have Bose–Einstein statistics, and the structure is frozen at every temperature. Anharmonicity, the long free paths of sound waves, any electrons' heat and a film's interfaces are left out.", "known_error": "It usually reads low, and it failed its check on films. For about 55 bulk oxide glasses at room temperature, it gave a median 0.8 of the measured value, and 0.65 to 1.1 for eight in ten. About a quarter of those were measured as diffusivities, which we multiplied by our own heat capacities. For 19 oxide and nitride films the median was 0.8 too, but that range was 0.5 to 1.6, and it predicted the changes between one laboratory's films no better than assuming none. In–Zn and In–Ga–Zn oxides read 0.45 to 0.75, and no oxide of Hf or Zr could be checked. Other temperatures are nearly unchecked, and the cold values can be much lower still, as Si₃N₄'s was at 100 K.", "cautions": ["Some of these results are doubtful; see the notes after them."], "at_300_k_w_per_m_k": 0.757, "along_x_y_and_z_at_300_k_w_per_m_k": [0.773, 0.779, 0.719], "by_temperature_w_per_m_k": {"100 K": 0.378, "150 K": 0.516, "200 K": 0.621, "250 K": 0.7, "300 K": 0.757, "400 K": 0.831, "500 K": 0.873, "600 K": 0.898}, "notes_on_the_results": {"cautions": ["In this cell, some interpolated modes away from Γ are imaginary, and are left out."]}}, "dielectric_response": {"method": "Perturbation theory in r²SCAN+rVV10 by our DFT code, on a shifted 2×2×2 mesh, with the ions' part from the harmonic modes at Γ. One soft mode can dominate that part in a cell.", "known_error": "These weren't themselves checked against measurements. In 356 oxide cells both constants were a median 2% above those of a method in VASP, whose static constant erred by about 25% against measured oxides. That one was 1.6 to 1.8 times too high for five of nine films with much La or Zr, and only 0.4 to 0.6 of the four highest measured constants, those of Nb₂O₅, SrTa₂O₆, LaLuO₃ and a bismuth borate.", "electronic_dielectric_constant": 4.53, "static_dielectric_constant": 23.5, "mean_born_charges_e": {"Hf": 5.21, "La": 4.48, "Nb": 5.66, "O": -2.48, "Ti": 4.74}}, "run_times": ["r²SCAN+rVV10 relaxation, perturbation theory with a field and Allen–Feldman sums in our DFT code (102 atoms): 730 s on 16 vCPUs (AMD EPYC)."]}